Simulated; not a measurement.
{"formula": "Zr2TiNiIr2Al3", "space_group": "Amm2", "property": "optical response and colour of a metal", "method": {"name": "r²SCAN", "program": "dft", "known_error": "In our tests on 21 metals, its reflectance near 633 nm missed the measured one by 4 percentage points in the median, but by 19 to 28 in copper, TiN and AuAl₂, and in an earlier test by 38 in VN."}, "notes": ["The spectrum is that of independent particles, without local fields or spin–orbit coupling. The free electrons' damping isn't calculated, but taken as 0.1 eV. The transitions between bands are smeared by 0.1 eV, and their lifetimes, which would smooth peaks and dips, are left out.", "A reflectance is a flat surface's at normal incidence, and the colour is that of its mirror reflection in daylight. They and ε are means over polarisations. The film is free-standing and has that mean ε, and the sunlight is AM1.5G. The sphere is far smaller than the wavelength, and a value for a range is a mean over photon energy.", "The lowest plasmon is taken as the first energy at which ε₁ rises through zero with an ε₂ under 2, or under 5 if that zero is sharp. The strongest peak of energy loss can lie far higher. Over 8 eV ε₁ often grazes zero, so the plasmon can be many eV wide, and another zero could have counted. Its energy hasn't been tested against measurement."], "structure": {"cell": {"a": 3.223, "b": 12.433, "c": 7.244}, "sites": [["Zr", "4d", 0, 0.1991, 0], ["Ti", "2a", 0, 0, 0.4065], ["Ni", "2a", 0, 0, 0.8034], ["Ir", "4e", 0.5, 0.1608, 0.3059], ["Al", "2b", 0.5, 0, 0.0618], ["Al", "4e", 0.5, 0.1234, 0.67]], "relaxed_in": "r²SCAN", "starting_structure": "a calculated one from the Open Quantum Materials Database"}, "values": {"unscreened_plasma_energy_of_free_electrons_eV": 1.86, "least_unscreened_plasma_energy_over_polarisations_eV": 0.88, "polarisation_of_plasmon_and_onset": "along a", "lowest_plasmon_eV": 16.95, "interband_onset_eV": null, "reflectance_percent": {"450 nm": 51, "550 nm": 54, "633 nm": 54, "650 nm": 55}, "permittivity_at_633_nm": {"ε1": 3.2, "ε2": 24}, "interband_ε2": {"0.5 eV": 31, "0.75 eV": 29, "1 eV": 43, "1.25 eV": 48, "1.5 eV": 35, "2 eV": 23, "3 eV": 17, "5 eV": 10}, "colour_CIELAB": {"L*": 78, "a*": 0, "b*": 2, "C*": 2}, "sunlight_absorbed_by_an_opaque_piece_percent": 43, "daylight_through_a_10_nm_film_percent": 20, "width_of_hyperbolic_range_eV": 0.0, "absorption_of_a_small_sphere_in_water_um2_per_um3": {"400 to 700 nm": 12, "700 to 1350 nm": 3.4}, "mean_interband_ε2_from_800_to_2500_nm": 38}, "ground_state": {"method": "r²SCAN", "program": "dft", "energy_above_hull_meV_per_atom": 54, "magnetic_order": "none"}, "notes_on_the_results": {"notes": ["The free electrons' plasma energy is 1.86 eV (2.8 along a, 1.2 along b and 0.9 along c). The plasmon is given for light polarised along a, where the crystal conducts best. That polarisation's ε₁ first rises through zero at 0.40 eV, but with an ε₂ of 73 that is too damped to count as a plasmon. The lowest zero that is sharp, or has little loss, is the plasmon at 16.95 eV.", "Up to 8 eV, the mean ε₂ of the transitions between bands has a local peak of 53 at 1.2 eV. For light polarised along a, the ε₂ of the transitions between bands is already over 1 at 0.3 eV, the lowest energy that is looked at, so no onset is given. A clear window, in which it stays under 1 just above the plasmon, is looked for only where the plasmon lies under 5 eV.", "At 633 nm, depending on the polarisation, it reflects 52% along a, 56% along b and 56% along c, a contrast of 5 points by the unrounded values.", "The absorption of a small sphere of it in water has no strong, clear peak between 0.5 and 5 eV, but rises to 51 μm² per μm³ by 5 eV. The sphere's plasmon needs ε₁ near −3.5 and a small ε₂.", "From 2.26 eV to 3.11 eV, ε₁ is negative for one polarisation and positive for another, and that is the widest of several such stretches. But to count as hyperbolic it has to be larger in size than ε₂ in both, and no such range is 0.05 eV wide. Within that stretch it comes nearest at 2.92 eV, where ε is 3.6 + 20i along a, 1.4 + 19i along b and −1.5 + 16i along c."]}, "run_times": {"this_property": ["r²SCAN single point with independent-particle optics (9 atoms, 420 k-points, 210-point k-mesh for the optics, 123 bands, k·p interpolation between the k-points): 1.9 min on 4 vCPUs (AMD EPYC)."]}}